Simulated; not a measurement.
{"formula": "C13H14N2O", "space_group": "P-1", "property": "band gap", "method": {"name": "HSE06, without phonons or spin–orbit coupling, but for the values that name the coupling", "program": "dft", "known_error": ""}, "notes": ["Coordinates of k are in the reciprocal axes of the conventional cell."], "values": {"band_gap_eV": 2.59, "gap_type": "indirect", "valence_top_at": "zone-boundary point k = (−0.5, 0.5, 0.5)", "conduction_bottom_at": "Γ", "least_direct_gap_eV": 2.71, "least_direct_gap_at": "Γ", "band_gap_with_spin_orbit_eV": 2.59}, "structure": {"cell": {"a": 6.982, "b": 7.016, "c": 12.283, "alpha": 94.24, "beta": 103.53, "gamma": 115.16}, "sites": [["C", "2i", 0.0024, 0.0438, 0.1813], ["C", "2i", 0.0032, 0.2749, 0.9119], ["C", "2i", 0.0608, 0.4006, 0.2844], ["C", "2i", 0.1033, 0.4715, 0.6261], ["C", "2i", 0.1075, 0.9461, 0.1286], ["C", "2i", 0.1182, 0.2718, 0.2258], ["C", "2i", 0.1795, 0.921, 0.4422], ["C", "2i", 0.2101, 0.0854, 0.8094], ["C", "2i", 0.213, 0.4007, 0.9027], ["C", "2i", 0.2114, 0.6341, 0.3255], ["C", "2i", 0.2687, 0.4485, 0.5778], ["C", "2i", 0.3166, 0.3046, 0.8514], ["C", "2i", 0.3334, 0.0723, 0.1162], ["H", "2i", 0.0805, 0.6513, 0.0502], ["H", "2i", 0.0582, 0.98, 0.4148], ["H", "2i", 0.1938, 0.3622, 0.4891], ["H", "2i", 0.2224, 0.9308, 0.5346], ["H", "2i", 0.2794, 0.3576, 0.2127], ["H", "2i", 0.2894, 0.0115, 0.7681], ["H", "2i", 0.2943, 0.573, 0.9341], ["H", "2i", 0.3286, 1.0187, 0.4194], ["H", "2i", 0.3405, 0.357, 0.6257], ["H", "2i", 0.3377, 0.1969, 0.067], ["H", "2i", 0.3808, 0.967, 0.0715], ["H", "2i", 0.4012, 0.6071, 0.5825], ["H", "2i", 0.4603, 0.1502, 0.1987], ["H", "2i", 0.4801, 0.3991, 0.8433], ["O", "2i", 0.3945, 0.7474, 0.3164], ["N", "2i", 0.0955, 0.7032, 0.3823], ["N", "2i", 0.1292, 0.6512, 0.6816]], "relaxed_in": "r²SCAN+rVV10", "starting_structure": "a measured one from the Crystallography Open Database"}, "ground_state": {"method": "r²SCAN+rVV10", "program": "dft", "energy_above_hull_meV_per_atom": 156, "band_gap_eV": 1.95, "magnetic_order": "none"}, "notes_on_the_results": {"notes": ["Spin–orbit coupling doesn't change the gap in r²SCAN on this structure, and so is taken not to change HSE06's.", "The remaining notes are on the crystal's structure and ground state.", "Its volume ends 9% smaller than in the measured structure from which it began. The calculation leaves out thermal and zero-point expansion."]}, "run_times": {"this_property": ["HSE06 single point with band energies (60 atoms, 24 k-points, bands at 4 k-points): 42 s on 32 vCPUs (AMD EPYC).", "r²SCAN single point, 2 runs (60 atoms): 8 s (24 k-points) and 21 s (90 k-points) on 16 vCPUs (AMD EPYC).", "r²SCAN single point with band energies, 2 runs (60 atoms, 24 k-points): 9 s (bands at 14 k-points) and 22 s (bands at 89 k-points) on 16 vCPUs (AMD EPYC).", "r²SCAN+SOC single point with band energies (60 atoms, 24 k-points, with a search for the band edges over many further k-points): 26 s on 16 vCPUs (AMD EPYC).", "Together these used 45 vCPU-minutes.", "Of these, the runs added for a study of the band edges with spin–orbit coupling (methods run: r²SCAN, r²SCAN+SOC) used 23 vCPU-minutes.", "A calculation may also rest on runs that weren't added for it."]}}